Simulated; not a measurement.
{"fragment": "MoO2(acac)2", "formula": "MoC10H14O6", "covered_by": "Al*, 25 in the cell, or 14.3 a nm²", "abbreviations": {"acac": "acetylacetonate, C5H7O2"}, "face": "Mo(110)", "about": "Part of a network of reactions for the thermal atomic layer deposition of Mo on itself. The slab was cut from the crystal at rev-vdW-DF2's lattice (a = 3.149 Å), and is 6.7 Å thick, with its lowest 50% of atoms held. In rev-vdW-DF2's tests of this slab with Cl, CO and an adatom, a finer k-mesh than the energies' moved an energy of adsorption by up to 0.03 eV (1.5%), a wider cell (where the site was the same) by 0.02 eV (0.8%), and more held layers by 0.02 eV (0.9%), where the percentages are of those energies' mean size. ", "method": "Plane-wave PAW DFT in our DFT code. rev-vdW-DF2 made the structures and vibrations, from starts that learned potentials proposed, and r²SCAN+rVV10, optB88-vdW and RPBE are single points on those structures. optB88-vdW is close kin to rev-vdW-DF2, so their agreement shows little. RPBE has no dispersion, so it binds large fragments too weakly, to the slab and to each other. A star marks what is adsorbed. Energies are electronic, with no zero-point energy unless they say so. PET-MAD ran with D3 dispersion. The slab is Mo100, with its lowest 50 atoms held, in a cell of 1.75 nm² by 30 Å, with a dipole correction. Its k-mesh is 2×2 shifted for structures and 3×3 for energies, which are extrapolated from a Gaussian smearing of 0.2 eV. Each energy had a search for lower electronic states. rev-vdW-DF2's also tested for a magnet, and the other methods have spin only where it found one. In a bond or a structure the slab's atoms are marked (s) and the layer's (l), and z is from the slab's highest atom under the layer alone. Atoms count as bonded within 1.22 times the sum of their covalent radii plus 0.1 Å, and hollows of different stacking aren't told apart. Wavenumbers are with the slab held still, so by the reduced mass the stretch of a bond to one of its atoms is too low, by up to about half where that atom is much the lighter. The layer is held still too, so the stretch of a heavy atom's bond to one of its light atoms can be several times too low. The layer serves as the surface. Its atoms stay near their places in the lowest arrangement found in which all touch the slab, and none of the slab's moves by over about 1.8 Å. Each energy is taken against that layer alone. Whatever the equation names is added to the whole layer. Whether such a layer would form, or last at a process's temperature, isn't tested here.", "the_layer_alone_in_rev-vdW-DF2": {"copies_by_their_bonds": {"Al to 3 Mo": 25}, "contacts_of_bonding_length_between_copies": {"Al–Al": 75}}, "known_errors": ["Against 9 binding energies of H, O and small molecules on Ru, Rh and Ir, derived from measurements, the mean absolute error was 0.33 eV (29% of the mean size) in rev-vdW-DF2, 0.49 (43%) in r²SCAN+rVV10, 0.33 (29%) in optB88-vdW and 0.29 (25%) in RPBE. In rev-vdW-DF2, all of them were too strong. RPBE's error is mostly that of NH₃ and two alkanes, which it binds too weakly or not at all. In rev-vdW-DF2, 7 differences between them of over 0.2 eV (0.61 on average) were 25% off, and 100% had the right sign. So rev-vdW-DF2 missed our pass mark (0.2 eV and 25%, with differences under 50% off and 85% right in sign). Trends between faces are barely tested. No measured case had a halogen, a precursor or a large ligand, or was on Mo or a compound.", "In all 26 whole reactions that were checked against tabulated enthalpies (of metal halides, carbonyls and RuO₄), all four methods put the way from the gaseous precursor to the film too far uphill, by a mean 1.6 to 1.9 eV a molecule (47% to 57% of the mean size). Their spread doesn't show this error, and how it's shared among the steps is unknown.", "That check is of clean faces. Among spectators only two values were checked, water's binding among O on Ru and CO's barrier to burning among O on Rh (with 0.44 of a layer, against the measured 0.5), and the mean absolute error was 0.18 eV (20% of the mean size) in rev-vdW-DF2, 0.33 (37%) in r²SCAN+rVV10, 0.18 (21%) in optB88-vdW and 0.27 (30%) in RPBE. These are too few for a pass.", "A lower arrangement may exist. A fragment that is no step's reactant has seldom had such a start.", "Of 161 random states and tops on covered faces, a search twice as long from another seed found one lower by over 0.1 eV for 29 (18%), by 1.12 eV at most, and only a higher one for 25. It found one for 1 of the 2 that had none.", "In 14 random cases with no spin in the narrower cells, VASP's r²SCAN+rVV10 gave the saddles' heights over their two ends within 0.008 eV of this program's on average (1.0% of their mean size), and 0.04 eV at worst."], "search": "The learned potential PET-MAD relaxed 112 starts, and then 96 changes to the lowest. The starts brought the free molecule down onto the layer, and as that could bond its centre to the surface, 72 more were docked. Another learned potential relaxed the lowest again, with more starts. DFT relaxed 4 of the proposed structures.", "reaction": "MoO2(acac)2(g) → MoO2(acac)2*", "its_energy_eV": {"covered": {"rev-vdW-DF2": -5.09, "r²SCAN+rVV10": -6.0, "optB88-vdW": -5.4, "RPBE": -2.19, "range": "3.81 eV, 82% of their mean size (0.91 eV without RPBE)", "signs": "agree"}, "clean": {"rev-vdW-DF2": -6.0, "r²SCAN+rVV10": -6.67, "optB88-vdW": -5.95, "RPBE": -2.74}}, "rise_from_the_clean_face_eV": {"r²SCAN+rVV10": 0.67, "optB88-vdW": 0.55, "RPBE": 0.55, "signs": "agree"}, "in_rev-vdW-DF2": {"bonded": "Mo to 2 Al; C to 1 Al (×2); O to 2 Al (×3); O to 1 Al", "bonded_on_the_clean_face": "Mo to 4 Mo; C to 1 Mo (×2); C to 3 Mo; H to 1 Mo; O to 1 Mo; O to 3 Mo (×2)", "bonds_to_the_slab_Å": {"Mo1–Al(l)": [2.68, 2.72], "C6–Al(l)": [2.07], "O7–Al(l)": [1.94, 2.01], "C8–Al(l)": [2.06], "O15–Al(l)": [1.9], "O30–Al(l)": [1.83, 1.83], "O31–Al(l)": [1.78, 1.82]}, "own_bonds_Å": {"C2–C6": 1.52, "Mo1–O7": 2.25, "C6–O7": 1.52, "C6–C8": 1.54, "Mo1–C10": 2.15, "C8–C10": 1.53, "C10–C11": 1.51, "Mo1–O15": 2.13, "C10–O15": 1.44, "C16–C20": 1.5, "Mo1–O21": 2.09, "C20–O21": 1.28, "C20–C22": 1.41, "C22–C24": 1.4, "C24–C25": 1.5, "Mo1–O29": 2.07, "C24–O29": 1.29, "Mo1–O30": 2.21, "Mo1–O31": 2.1}, "bader_charge_e": -5.2, "bader_charges_e": {"Mo1": 1.59, "C2": 0.03, "C6": -0.23, "O7": -1.35, "C8": -0.6, "C10": 0.23, "C11": 0.03, "O15": -1.24, "C16": 0.02, "C20": 0.76, "O21": -1.11, "C22": -0.05, "C24": 0.74, "C25": 0.02, "O29": -1.12, "O30": -1.57, "O31": -1.56}, "work_function_eV": {"the_layer_alone": 4.58, "with_it": 3.65}, "moment_of_the_cell_μB": 1.05, "structure_Å": "Mo1 0.00 0.00 4.40; C2 -2.11 -3.15 5.14; H3 -2.09 -4.23 5.35; H4 -1.70 -2.61 6.00; H5 -3.17 -2.85 5.01; C6 -1.31 -2.89 3.87; O7 -1.47 -1.43 3.47; C8 0.20 -3.08 4.04; H9 0.35 -4.00 4.63; C10 0.89 -1.92 4.77; C11 1.50 -2.27 6.10; H12 2.02 -1.41 6.54; H13 2.22 -3.10 5.99; H14 0.71 -2.61 6.80; O15 1.79 -1.08 4.02; C16 1.84 2.08 7.80; H17 2.72 1.44 7.93; H18 2.16 2.95 7.20; H19 1.48 2.42 8.78; C20 0.78 1.34 7.03; O21 1.16 0.91 5.89; C22 -0.50 1.16 7.58; H23 -0.70 1.61 8.55; C24 -1.52 0.40 7.00; C25 -2.85 0.25 7.68; H26 -3.63 0.68 7.04; H27 -2.87 0.73 8.66; H28 -3.09 -0.82 7.79; O29 -1.43 -0.23 5.88; O30 -1.55 1.36 3.59; O31 1.08 1.52 3.43; Al(l) -0.24 -1.03 1.94; Al(l) -0.32 1.67 2.27; Al(l) -1.85 -3.94 2.17; Al(l) -2.86 -1.21 2.13; Al(l) 0.95 -3.62 2.19; Al(l) 2.54 -1.19 2.28; Al(l) -3.01 1.51 2.50; Al(l) 2.53 1.65 2.40"}, "doubts": ["Some of these results are doubtful; see the notes after them."], "notes_on_the_results": {"doubts": ["In rev-vdW-DF2 1 of 4 starts of MoO2(acac)2* on the clean face didn't stay as they were. The lowest of those became MoO(acac)2* + O*, 0.04 eV below the given state, which may be short-lived."]}, "run_times": ["a search for a fragment's layers with the learned potential PET-MAD (129 atoms): 884 s on 16 vCPUs (AMD EPYC).", "anneals by molecular dynamics, and relaxations with a learned potential, and not DFT (125 atoms): 42 s on one shared H100.", "relaxations with a learned potential, and not DFT, 2 runs (125 to 156 atoms): 1 to 63 s each on one shared H100.", "rev-vdW-DF2 relaxation of a slab in our DFT code, 6 runs (125 to 156 atoms): 83 to 7,986 s each on 16 vCPUs (AMD EPYC, Intel Xeon).", "rev-vdW-DF2 single point on a slab in our DFT code, with a search for lower electronic states, 2 runs (125 atoms): 73 to 883 s each on 16 vCPUs (AMD EPYC, Intel Xeon).", "a search for a fragment's poses with the learned potential PET-MAD (156 atoms): 4,130 s on 16 vCPUs (Intel Xeon).", "a run of our DFT code that needed more memory (125 atoms): 418 s on 16 vCPUs (Intel Xeon).", "rev-vdW-DF2 single point on a slab in our DFT code, with a search for lower electronic states, 2 runs (125 to 156 atoms): 373 to 616 s each on 32 vCPUs (AMD EPYC).", "r²SCAN+rVV10 single point on a slab in our DFT code, with a search for lower electronic states (125 atoms): 410 s on 16 vCPUs (AMD EPYC).", "optB88-vdW single point on a slab in our DFT code, with a search for lower electronic states (125 atoms): 104 s on 16 vCPUs (AMD EPYC).", "RPBE single point on a slab in our DFT code, with a search for lower electronic states (125 atoms): 164 s on 16 vCPUs (Intel Xeon).", "rev-vdW-DF2 force constants of an adsorbate by finite differences in our DFT code, 6 runs (156 atoms): 2,864 to 8,767 s each on 16 vCPUs (AMD EPYC, Intel Xeon).", "r²SCAN+rVV10 single point on a slab in our DFT code, with a search for lower electronic states (156 atoms): 375 s on 32 vCPUs (AMD EPYC).", "optB88-vdW single point on a slab in our DFT code, with a search for lower electronic states (156 atoms): 492 s on 32 vCPUs (AMD EPYC).", "RPBE single point on a slab in our DFT code, with a search for lower electronic states (156 atoms): 336 s on 32 vCPUs (AMD EPYC)."]}